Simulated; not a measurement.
{"title": "Selective deposition: Ru(tmm)(CO)₃ [tricarbonyl(trimethylenemethane)ruthenium] on a layer of the inhibitor BuSH [butanethiol] on dried amorphous SiO₂, with strained, exposed Si and 1.4 free OH per nm²", "layer": {"each_molecule_binds_by": "BuSH → C₄H₉S* + H*", "molecules_in_the_full_cell": 1, "molecules_per_nm2": 0.7, "note": "The layer is taken as given here, whether or not it would form and last at a process's temperature."}, "notation": "A star marks what is bound to the surface, and an inhibitor's group is written as its formula in square brackets.", "series": [{"series": "Selective deposition: Ru(tmm)(CO)₃ [tricarbonyl(trimethylenemethane)ruthenium] on a layer of BuSH [butanethiol] on each surface", "what_changes": "the surface"}, {"series": "Selective deposition: each precursor on a layer of BuSH [butanethiol] on dried amorphous SiO₂, with strained, exposed Si and 1.4 free OH per nm²", "what_changes": "the precursor"}, {"series": "Selective deposition: Ru(tmm)(CO)₃ [tricarbonyl(trimethylenemethane)ruthenium] on a layer of each inhibitor on dried amorphous SiO₂, with strained, exposed Si and 1.4 free OH per nm²", "what_changes": "the inhibitor"}], "method": {"slab": "The slab was cut from a glass that the learned potential PET-MAD-S 1.6 quenched from the melt, and that r²SCAN+rVV10 relaxed to zero stress. Its lower part is held, and the cut bonds there are capped with H or OH. That potential chose which silanols to condense, and annealed the top, and r²SCAN+rVV10 then chose among several forms. Learned potentials proposed the layer's packing. For this record DFT relaxed all but the 34 held atoms of the slab's 110 (Si₂₉C₄H₁₈SO₅₈), in a periodic cell of 12.05 by 12.04 Å at 91° (1.45 nm²) that is 27.5 Å high.", "dft": "Plane-wave PAW DFT, with a cutoff of 540 eV (around which the plane waves fade out), the Γ point alone, Gaussian smearing of 0.01 eV and a dipole correction. Each gas is one molecule in a box, at the same cutoff. Structures were converged on r²SCAN+rVV10's own forces, to 0.05 eV/Å, or at worst 0.1, unless a doubt says otherwise, by our optimiser, in which a learned potential only chooses the next point. Each energy is then a single point with a search for lower electronic states, magnetic ones included. The values in HSE06-D3(BJ), optB88-vdW, rev-vdW-DF2 and ωB97M-V are such single points on r²SCAN+rVV10's structures, and not those methods' own minima or saddles.", "search": "The structures were proposed by the potential PET-MAD (PET-MAD-S 1.6, learned from r²SCAN without spin), with D3(BJ) added. For binding, the whole precursor was dropped on the layer from up to 32 starts, and the lowest were briefly annealed with the layer. A reaction's own start counts as bound too, unless the potential's way in to it has a hump that would hinder it. A lower start behind such a hump is noted, or listed as a reaction if it binds by over 1.8 eV. Each search's energies count from the lowest, in DFT, of a few forms of the layer alone, among them any lower one that it had itself made. These reactions were searched, unless a note says otherwise: the sort that is fastest on the clean face and up to two others, at the roomiest places that the layer leaves, and the likeliest of a few sorts of attack on the inhibitor. For each, the precursor was lowered into the layer from up to 32 starts, held with its bonds half made, and annealed. The lowest structures were climbed to saddles, or scanned along those bonds. Where the top was low, the precursor was also drawn back out by stages, to look for a higher point on its way in. DFT then converged the best path's top and its products, but didn't follow the path between them. A saddle has a negative curvature in DFT along the reacting bonds, and may have soft unstable motions besides. Where none was reached, the top is a structure that springs held, without the springs' energy, which can lie above or below the true saddle. Where the way in has a top too, the values are for the one whose free energy at 500 K is estimated to be higher, and each rate takes whichever is higher by its own method and temperature. A second learned potential also annealed some of the best structures, and its structure is used where DFT found that clearly lower. A lower pose or path, or another reaction altogether, may exist.", "states": "All of these are r²SCAN+rVV10's, unless a key names another method. An atom's number is its place in the cell, and a bonded neighbour is any atom within about 1.3 times the sum of the covalent radii, which at a saddle can be a mere contact. Energies count from the surface before the step, with any arriving gas far away. A slab's gap and edges are those of the whole thin slab at its k-points, surface states and underside included, so they aren't the material's own. The dipole is the whole cell's, and is positive where its positive end is on top. The room above a site is the mean distance to the inhibitors' nearest heavy atom from points 1.5, 3 and 4.5 Å above it, each counted up to 6 Å. Positions are those of the precursor and the atoms that hold it, with the vacuum along +z.", "rates": "Rates are by transition-state theory, from each named method's energies on r²SCAN+rVV10's structures, with a value for each temperature. The spread is the range of the methods' logarithms. rev-vdW-DF2 and optB88-vdW are close kin, so their agreement shows little. Gases are ideal, with their translation, rigid rotation, symmetry number and spin. Estimated vibrations come from a rule of ours, which turns a gas's rigid motions into soft vibrations and is fitted to calculated ones, so their prefactors are only typical ones. On 919 calculated states, most of them outside that fit, it misses the free energy's thermal part by 12% on average (about 13-fold in a rate at 280 °C), and by far more with bulky ligands, so it's shifted to match a like calculated state where there is one. For a bulky precursor that is bonded or reacting on an insulator's layer, that shift instead comes from fits of ours to how tightly its structure is held, made on about 4,000 calculated states. With each face left out in turn, they miss those states' thermal part by 5% on average (about threefold in a rate at 250 °C). They're less sure in the most crowded states, and at a top that is no saddle. Every site is taken to cover 0.2 nm², to match the calculated one, to ignore its neighbours and to trap each molecule that strikes it while it's empty. Desorption follows from that by detailed balance. “At once” marks a constant over kT/h, about 10¹³ s⁻¹, where this theory fails and no spread is given. A reaction's rate is how fast an unreacted site is converted for good, if that were its only reaction. A product can fall back until its by-product leaves, or until a further step uses it up, which is assumed to take a second. Only the time that a site spends unreacted is counted, so a rate can exceed that step's. The rate includes the wait for a molecule, so it can't exceed the collisions, and methods that all reach that limit may still differ on the barrier. Tunnelling, other conformers and a weakly bound molecule's free gliding are left out, so the spread isn't the whole error. These are single steps on an ideal face, and not rates of growth."}, "known_errors": ["This method's transition states missed our check against measurements: r²SCAN+rVV10 put 18 of 19, mostly of small molecules on silicon and metals, lower against the gas than experiments do, and was off by 0.38 eV on average (76% of their mean size, or 3.7 decades in a rate at 250 °C), and rev-vdW-DF2 by 0.30 eV (59%). A second check judged r²SCAN+rVV10's mean errors by pass marks that we fixed beforehand. Its measurements are mostly of small molecules, and its desorptions mostly of weakly bound ones, near 200 K. The 55 free-energy barriers to desorption from metals were 22% off, mostly too high, which passes, but is no better than guessing one value for all (rev-vdW-DF2 was 30% off, mostly too low, and misses). Without Au and Ag r²SCAN+rVV10's error is 32%, which would miss. The 31 on bare oxides and graphite were 18% off, which passes (rev-vdW-DF2 was 29% off, and misses). The 20 prefactors of desorption were 1.5 decades off, mostly too high, which only just passes, but is no better than guessing one value for all. The 16 free-energy barriers to a first reaction on metals were 26% off, mostly too low, which misses (rev-vdW-DF2 was 26% off, mostly too low, and misses). The 14 free-energy barriers to a layer's decomposition on metals were 51% off, mostly too high, which misses, and is no better than guessing one value for all (rev-vdW-DF2 was 50% off, and misses). The worst was four times too high, in a perfect layer that left its fragments no free site, and 3 more layers gave no value. The 10 chances that a precursor reacts at a collision were 4.2 decades off, too high in 8, which misses, and is no better than guessing one value for all (rev-vdW-DF2 was 4.0 decades off, too high in 8, and misses). About half of those references are our estimates from the dose that saturates a face, whereas the calculation is for its best site. The 12 chances that H₂ or CH₄ reacts at a collision with a metal were 1.6 decades off, too high in 12, which passes (rev-vdW-DF2 was 1.0 decades off, too high in 10, and passes). The 43 full layers' densities were 27% off, which misses. On metals the outcome was right for 42 of 43 molecules that react on heating, and 18 of 27 that leave whole, which misses. Another 5 of its slowest cases hadn't ended. No rate was checked for a precursor of Mo, Ru or Hf, on a native oxide, or for any precursor on a layer.", "The layer is one packing in a small periodic cell, on an ideal slab, and a missing molecule repeats in every cell. A real layer has a range of gaps, and boundaries and dirt, and can spread aside to make room. A co-reactant can also change it, as by hydrolysing a silane's remaining ligands. So these numbers don't say whether a real film grows. No barrier in a layer has been checked against a measurement.", "Forty cases on layers were searched again, from another seed and with twice the effort. In r²SCAN+rVV10, 76 bound states moved by 0.06 eV on average (5% of the binding), and three were lower by 0.2 to 0.9 eV. 126 reactions' tops moved by 0.15 eV (13% of their mean distance from the gas's level): 12 were lower by 0.2 to 1.3 eV, and 14 higher by 0.2 to 1.0. So the fastest rate at 250 °C moved over a hundredfold on 17 of 75 faces. Both searches share their potentials and their rules for sites, and can miss the same path.", "Outside the rates, energies are electronic ones, extrapolated to no smearing, with no zero-point, thermal or entropy terms and no spin–orbit coupling. They hold for this slab and coverage, and the slab's size wasn't varied for this case.", "These are calculated steps on ideal slabs, and no forecast of whether or where a film grows, even where the methods agree. A rule that we built on such steps called 22 of 50 published cases of selective deposition rightly (44%), where always saying “no selectivity” gets 25.", "The dried SiO₂ slab isn't in its lowest form. The values here count from the slab as it was prepared, unless they say otherwise."], "doubts": ["This is one patch of 1.5 nm² of one glass, whose sites differ from each other and from other patches'. It has strained small rings, and hollows about 5 Å deep. Its two silanols are a vicinal pair, with no hydrogen bond. One top Si is strongly flattened, and may be unusually reactive."], "on_the_full_layer": {"the_layer_alone": {"room_above_the_roomiest_site_Å": 5.9, "gap_eV": {"r²SCAN+rVV10": 4.8, "HSE06-D3(BJ)": 5.6}, "band_edges_from_the_vacuum_eV": {"r²SCAN+rVV10": {"highest_filled": -6.79, "lowest_empty": -2.0}, "HSE06-D3(BJ)": {"highest_filled": -7.36, "lowest_empty": -1.76}}, "dipole_e_Å": -0.44}, "binding": {"value": {"quantity": "adsorption energy of the whole precursor, which is negative where it binds", "eV": {"r²SCAN+rVV10": -0.76, "HSE06-D3(BJ)": -0.73, "optB88-vdW": -0.86, "rev-vdW-DF2": -0.57, "ωB97M-V": -0.79}, "agreement": "The slab's 5 methods with dispersion agree on the sign, and span 0.29 eV, or 38% of r²SCAN+rVV10's value."}, "held_by": "hydrogen bonding of its O to an inhibitor's H", "shortest_distances_Å": {"its O to an inhibitor's H": 2.18}, "height_of_its_Ru_above_the_undisturbed_layer's_highest_heavy_atom_Å": 1.4, "bader_charge_of_the_bound_molecule_e": -0.01}, "reactions": [{"sort": "addition of the face's O–H to its tmm ligand and its Ru", "equation": "O–H* + Ru(tmm)(CO)₃ → O–Ru(CO)₃(tmm·H)*"}, {"sort": "loss of its CO to the gas", "equation": "Ru(tmm)(CO)₃ → Ru(tmm)(CO)₂* + CO", "outcome": "DFT converged a saddle. On the way in between the inhibitors, the potential found no hump that lay above both its own top of the reaction and a level 1.1 eV under the gas.", "doubts": ["Some of these results are doubtful; see the notes after them."], "values": [{"quantity": "energy of the saddle, from the layer and the gas apart", "eV": {"r²SCAN+rVV10": 1.18, "HSE06-D3(BJ)": 1.14, "optB88-vdW": 0.94, "rev-vdW-DF2": 1.26, "ωB97M-V": 0.99}, "agreement": "The slab's 5 methods with dispersion agree on the sign, and span 0.32 eV, or 27% of r²SCAN+rVV10's value."}, {"quantity": "barrier, from the bound precursor to the saddle", "eV": {"r²SCAN+rVV10": 1.94, "HSE06-D3(BJ)": 1.87, "optB88-vdW": 1.8, "rev-vdW-DF2": 1.83, "ωB97M-V": 1.78}, "agreement": "The slab's 5 methods with dispersion span 0.16 eV, or 8% of r²SCAN+rVV10's value."}, {"quantity": "that top less the same reaction's on the clean face, each from its own reactants apart, in its own cell and at its own best site, which needn't be the same one", "eV": {"r²SCAN+rVV10": 0.04, "HSE06-D3(BJ)": -0.01, "optB88-vdW": -0.04, "rev-vdW-DF2": -0.03, "ωB97M-V": 0.0}, "agreement": "The slab's 5 methods with dispersion disagree on the sign, and span 0.08 eV, about a value near zero."}, {"quantity": "reaction energy with all the products on the surface, from the layer and the gas apart", "eV": {"r²SCAN+rVV10": 0.83, "HSE06-D3(BJ)": 0.74, "optB88-vdW": 0.62, "rev-vdW-DF2": 0.97, "ωB97M-V": 0.49}, "agreement": "The slab's 5 methods with dispersion agree on the sign, and span 0.48 eV, or 58% of r²SCAN+rVV10's value."}, {"quantity": "reaction energy with its last product in the gas, from the layer and the gas apart", "eV": {"r²SCAN+rVV10": 1.06, "HSE06-D3(BJ)": 0.98, "optB88-vdW": 0.9, "rev-vdW-DF2": 1.15, "ωB97M-V": 0.74}, "agreement": "The slab's 5 methods with dispersion agree on the sign, and span 0.41 eV, or 39% of r²SCAN+rVV10's value."}], "states": [{"state": "the reaction's top", "energy_eV": 1.18, "lengths_Å": {"Ru111–O90": 2.67, "Ru111–C124": 2.82}, "height_of_its_Ru_above_the_undisturbed_layer's_highest_heavy_atom_Å": 1.3, "bonded_neighbours_Å": {"O90": "H110 0.96, Si69 1.63", "Ru111": "C122 1.87, C126 1.89, C113 2.07, C114 2.13, C112 2.26, C115 2.31", "C124": "O125 1.13"}, "bader_charges_e": {"O90": -1.44, "Ru111": 0.87, "C124": 1.16}, "gap_eV": {"r²SCAN+rVV10": 3.02, "HSE06-D3(BJ)": 3.91}, "dipole_e_Å": -0.55}, {"state": "the products on the surface", "energy_eV": 0.83, "lengths_Å": {"Ru111–O90": 2.31, "Ru111–C124": 4.13}, "height_of_its_Ru_above_the_undisturbed_layer's_highest_heavy_atom_Å": 1.0, "bonded_neighbours_Å": {"O90": "H110 0.96, Si69 1.65, Ru111 2.31", "Ru111": "C122 1.87, C126 1.88, C113 2.07, C114 2.15, C112 2.25, C115 2.26, O90 2.31", "C124": "O125 1.13"}, "bader_charges_e": {"O90": -1.42, "Ru111": 0.89, "C124": 1.22}, "gap_eV": {"r²SCAN+rVV10": 3.65, "HSE06-D3(BJ)": 4.52}, "dipole_e_Å": -0.58}, {"state": "the surface without what leaves", "energy_eV": 1.06, "lengths_Å": {"Ru111–O90": 2.31}, "height_of_its_Ru_above_the_undisturbed_layer's_highest_heavy_atom_Å": 1.0, "bonded_neighbours_Å": {"O90": "H110 0.96, Si69 1.65, Ru111 2.31", "Ru111": "C122 1.87, C126 1.88, C113 2.07, C114 2.15, C115 2.25, C112 2.25, O90 2.31"}, "bader_charges_e": {"O90": -1.42, "Ru111": 0.89}, "gap_eV": {"r²SCAN+rVV10": 3.64, "HSE06-D3(BJ)": 4.48}, "dipole_e_Å": -0.58}], "notes_on_the_results": {"doubts": ["Its saddle wasn't followed down to the reactants and the products."]}}, {"sort": "an attack at a lone pair of the inhibitor's S", "equation": "[C₄H₉S]* + Ru(tmm)(CO)₃ → [C₄H₉S]Ru(tmm)(CO)₂* + CO", "outcome": "DFT converged a saddle. On the way in between the inhibitors, the potential found no hump that lay above both its own top of the reaction and a level 1.1 eV under the gas.", "doubts": ["Some of these results are doubtful; see the notes after them."], "values": [{"quantity": "energy of the saddle, from the layer and the gas apart", "eV": {"r²SCAN+rVV10": 1.13, "HSE06-D3(BJ)": 1.11, "optB88-vdW": 0.9, "rev-vdW-DF2": 1.2, "ωB97M-V": 1.0}, "agreement": "The slab's 5 methods with dispersion agree on the sign, and span 0.30 eV, or 27% of r²SCAN+rVV10's value."}, {"quantity": "barrier, from the bound precursor to the saddle", "eV": {"r²SCAN+rVV10": 1.89, "HSE06-D3(BJ)": 1.84, "optB88-vdW": 1.76, "rev-vdW-DF2": 1.77, "ωB97M-V": 1.79}, "agreement": "The slab's 5 methods with dispersion span 0.13 eV, or 7% of r²SCAN+rVV10's value."}, {"quantity": "reaction energy with all the products on the surface, from the layer and the gas apart", "eV": {"r²SCAN+rVV10": 0.25, "HSE06-D3(BJ)": 0.13, "optB88-vdW": 0.06, "rev-vdW-DF2": 0.36, "ωB97M-V": -0.02}, "agreement": "The slab's 5 methods with dispersion lie on both sides of zero, and span 0.38 eV, or 152% of r²SCAN+rVV10's value."}, {"quantity": "reaction energy with its last product in the gas, from the layer and the gas apart", "eV": {"r²SCAN+rVV10": 0.46, "HSE06-D3(BJ)": 0.36, "optB88-vdW": 0.32, "rev-vdW-DF2": 0.55, "ωB97M-V": 0.19}, "agreement": "The slab's 5 methods with dispersion agree on the sign, and span 0.36 eV, or 78% of r²SCAN+rVV10's value."}], "states": [{"state": "the reaction's top", "energy_eV": 1.13, "lengths_Å": {"Ru111–S100": 3.15, "Ru111–C122": 2.73}, "height_of_its_Ru_above_the_undisturbed_layer's_highest_heavy_atom_Å": 1.4, "bonded_neighbours_Å": {"S100": "C99 1.84, Si71 2.11", "Ru111": "C124 1.87, C126 1.89, C113 2.08, C115 2.14, C114 2.28, C112 2.29", "C122": "O123 1.13"}, "bader_charges_e": {"S100": -0.78, "Ru111": 0.84, "C122": 1.12}, "gap_eV": {"r²SCAN+rVV10": 2.75, "HSE06-D3(BJ)": 3.58}, "dipole_e_Å": -0.4}, {"state": "the products on the surface", "energy_eV": 0.25, "lengths_Å": {"Ru111–S100": 2.45, "Ru111–C122": 4.84}, "height_of_its_Ru_above_the_undisturbed_layer's_highest_heavy_atom_Å": 1.2, "bonded_neighbours_Å": {"S100": "C99 1.85, Si71 2.14, Ru111 2.45", "Ru111": "C124 1.87, C126 1.89, C113 2.08, C115 2.19, C112 2.25, C114 2.27, S100 2.45", "C122": "O123 1.12"}, "bader_charges_e": {"S100": -0.74, "Ru111": 0.82, "C122": 1.21}, "gap_eV": {"r²SCAN+rVV10": 3.86, "HSE06-D3(BJ)": 4.75}, "dipole_e_Å": -0.44}, {"state": "the surface without what leaves", "energy_eV": 0.46, "lengths_Å": {"Ru111–S100": 2.45}, "height_of_its_Ru_above_the_undisturbed_layer's_highest_heavy_atom_Å": 1.2, "bonded_neighbours_Å": {"S100": "C99 1.85, Si71 2.14, Ru111 2.45", "Ru111": "C124 1.87, C126 1.89, C113 2.08, C115 2.19, C112 2.25, C114 2.26, S100 2.45"}, "bader_charges_e": {"S100": -0.74, "Ru111": 0.82}, "gap_eV": {"r²SCAN+rVV10": 3.99, "HSE06-D3(BJ)": 4.75}, "dipole_e_Å": -0.43}], "notes_on_the_results": {"doubts": ["Its saddle wasn't followed down to the reactants and the products."]}}], "rates": {"celsius": [150, 250, 350], "gas_pressure_Pa": 10, "log10_collisions_with_a_site_per_second": [4.2, 4.2, 4.1], "the_whole_molecule": {"vibrations": "estimated", "entropy_of_adsorption_J_per_mol_K_at_250_C_and_1_bar": -184, "desorption": {"log10_prefactor_per_second_at_250_C": 17.6, "arrhenius_activation_energy_eV_at_250_C": {"r²SCAN+rVV10": 0.65, "optB88-vdW": 0.74, "HSE06-D3(BJ)": 0.62, "ωB97M-V": 0.68}, "log10_rate_constant_per_second": {"r²SCAN+rVV10": [9.8, 11.3, 12.3], "rev-vdW-DF2": [12.1, "at once", "at once"], "optB88-vdW": [8.7, 10.4, 11.5], "HSE06-D3(BJ)": [10.2, 11.6, 12.6], "ωB97M-V": [9.5, 11.0, 12.1], "spread": [3.4, null, null]}}, "log10_share_of_sites_taken_if_it_did_not_react": {"r²SCAN+rVV10": [-5.6, -7.2, -8.2], "rev-vdW-DF2": [-7.9, -9.0, -9.8], "optB88-vdW": [-4.5, -6.2, -7.4], "HSE06-D3(BJ)": [-6.0, -7.5, -8.4], "ωB97M-V": [-5.2, -6.9, -7.9], "spread": [3.4, 2.8, 2.4]}}, "reactions": [{"equation": "O–H* + Ru(tmm)(CO)₃ → O–Ru(CO)₃(tmm·H)*"}, {"equation": "Ru(tmm)(CO)₃ → Ru(tmm)(CO)₂* + CO", "vibrations": "estimated", "over_its_transition_state_from_the_bound_molecule": {"log10_prefactor_per_second_at_250_C": 13.5, "log10_rate_constant_per_second": {"r²SCAN+rVV10": [-9.2, -4.9, -1.9], "rev-vdW-DF2": [-7.9, -3.8, -1.0], "optB88-vdW": [-7.6, -3.5, -0.8], "HSE06-D3(BJ)": [-8.4, -4.2, -1.4], "ωB97M-V": [-7.4, -3.4, -0.7], "spread": [1.8, 1.5, 1.2]}}, "log10_rate_per_site_per_second_if_it_were_the_only_reaction": {"r²SCAN+rVV10": [-14.8, -12.0, -10.1], "rev-vdW-DF2": [-15.9, -12.9, -10.8], "optB88-vdW": [-12.0, -9.8, -8.2], "HSE06-D3(BJ)": [-14.4, -11.7, -9.8], "ωB97M-V": [-12.6, -10.2, -8.6], "spread": [3.9, 3.1, 2.6]}}, {"equation": "[C₄H₉S]* + Ru(tmm)(CO)₃ → [C₄H₉S]Ru(tmm)(CO)₂* + CO, where the inhibitor's group is in square brackets", "vibrations": "estimated", "over_its_transition_state_from_the_bound_molecule": {"log10_prefactor_per_second_at_250_C": 13.2, "log10_rate_constant_per_second": {"r²SCAN+rVV10": [-9.1, -4.8, -1.9], "rev-vdW-DF2": [-7.6, -3.6, -0.9], "optB88-vdW": [-7.5, -3.5, -0.8], "HSE06-D3(BJ)": [-8.5, -4.4, -1.5], "ωB97M-V": [-7.8, -3.8, -1.1], "spread": [1.6, 1.3, 1.1]}}, "log10_rate_per_site_per_second_if_it_were_the_only_reaction": {"r²SCAN+rVV10": [-14.7, -12.0, -10.1], "rev-vdW-DF2": [-15.5, -12.7, -10.7], "optB88-vdW": [-11.9, -9.7, -8.2], "HSE06-D3(BJ)": [-14.5, -11.8, -10.0], "ωB97M-V": [-13.0, -10.7, -9.0], "spread": [3.6, 3.0, 2.5]}}]}}, "run_times": ["annealing of the layer with the learned potential PET-MAD and D3(BJ) (110 atoms): 317 s on 16 vCPUs (AMD EPYC).", "search for the precursor's poses on the layer with the learned potential PET-MAD and D3(BJ) (127 atoms): 789 s on 16 vCPUs (AMD EPYC).", "search for the precursor's reaction in the layer with the learned potential PET-MAD and D3(BJ), 3 runs (127 atoms): 1,934 to 2,734 s each on 16 vCPUs (AMD EPYC).", "r²SCAN+rVV10 relaxation of a molecule in the DFT code, with the learned potential PET-MAD choosing the steps, 2 runs (2 to 17 atoms): 14 to 42 s each on 8 vCPUs (AMD EPYC).", "r²SCAN+rVV10 single point of a molecule in the DFT code, with a search for lower electronic states, 2 runs (2 to 17 atoms): 18 to 45 s each on 8 vCPUs (AMD EPYC).", "r²SCAN+rVV10 relaxation, with the learned potential PET-MAD choosing the steps, 12 runs (110 to 127 atoms): 38 to 365 s each on 16 vCPUs (AMD EPYC, Intel Xeon).", "anneals by molecular dynamics, and relaxations with a learned potential, and not DFT, 5 runs (127 atoms): 141 to 202 s each on one shared H100.", "r²SCAN+rVV10 single point, with a search for lower electronic states, 10 runs (110 to 127 atoms): 57 to 355 s each on 16 vCPUs (AMD EPYC, Intel Xeon).", "r²SCAN+rVV10 search for a saddle in the DFT code, with the learned potential PET-MAD choosing the steps, 6 runs (127 atoms): 239 to 564 s each on 16 vCPUs (AMD EPYC, Intel Xeon).", "rev-vdW-DF2 single point, with a search for lower electronic states (110 atoms): 58 s on 16 vCPUs (AMD EPYC).", "optB88-vdW single point, with a search for lower electronic states (110 atoms): 40 s on 16 vCPUs (AMD EPYC).", "HSE06-D3(BJ) single point, with a search for lower electronic states (110 atoms): 369 s on 16 vCPUs (Intel Xeon).", "ωB97M-V single point, with a search for lower electronic states (110 atoms): 493 s on 16 vCPUs (AMD EPYC).", "rev-vdW-DF2 single point of a molecule in the DFT code, with a search for lower electronic states, 2 runs (2 to 17 atoms): 12 to 36 s each on 8 vCPUs (AMD EPYC).", "optB88-vdW single point of a molecule in the DFT code, with a search for lower electronic states, 2 runs (2 to 17 atoms): 10 to 38 s each on 8 vCPUs (AMD EPYC).", "HSE06-D3(BJ) single point of a molecule in the DFT code, with a search for lower electronic states (17 atoms): 16 s on one H200.", "ωB97M-V single point of a molecule in the DFT code, with a search for lower electronic states (17 atoms): 24 s on one H200.", "HSE06-D3(BJ) single point of a molecule in the DFT code, with a search for lower electronic states (2 atoms): 11 s on 8 vCPUs (AMD EPYC).", "ωB97M-V single point of a molecule in the DFT code, with a search for lower electronic states (2 atoms): 28 s on 8 vCPUs (AMD EPYC).", "rev-vdW-DF2 single points on 9 structures in the DFT code, with a search for lower electronic states (127 atoms): 692 s on 16 vCPUs (Intel Xeon).", "optB88-vdW single points on 9 structures in the DFT code, with a search for lower electronic states (127 atoms): 582 s on 16 vCPUs (Intel Xeon).", "HSE06-D3(BJ) single points on 9 structures in the DFT code, with a search for lower electronic states (127 atoms): 1,892 s on 16 vCPUs (AMD EPYC).", "ωB97M-V single points on 9 structures in the DFT code, with a search for lower electronic states (127 atoms): 22,001 s on 16 vCPUs (Intel Xeon)."]}